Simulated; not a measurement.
{"material": "WC on CdSe(0001)", "family": "semiconductors under one contact", "design": {"semiconductor": "CdSe", "face": "(0001)", "contact": "WC"}, "name": "WC on CdSe(0001)", "semiconductor": "CdSe", "semiconductor_face": "(0001)", "contact": "WC", "contact_structure": "WC type", "contact_space_group": "P-6m2", "spin": "none, so any magnetic order is left out", "terminating_element": null, "segregated_element": null, "method": "Periodic cells of alternating semiconductor and contact, each with two interfaces and its own orientation of the contact, which takes the strain. The learned potential PET-MAD chose each cell's endings and arrangement. Our DFT code then relaxed all but the semiconductor's middle in r²SCAN (PAW, 480 eV). A barrier joins r²SCAN's Fermi level to the bulk's HSE06 band edges through the electrostatic potential in that middle, with spin–orbit coupling in the valence edge. It is the named face's, and the interface energy is the mean of that face's and the opposite one's. The interface energy is against the bulk semiconductor and the strained contact, whose strain energy is the learned potential's, at the chemical potentials given, which are in the middle of any range that is left free, and against the pure element for any added atoms. That with no reservoir has each cell at the potentials that favour it least, of those that the two crystals allow. A relaxation has settled once its forces are under 0.12 eV/Å and the next step promises under 0.03 eV, or once they are under 0.35 eV/Å and two steps have gained under 0.03 eV.", "check_against_measurements": {"summary": "The calculated electron barriers were compared with 84 published values, for cleanly laid metals and a few silicides on 16 semiconductors, and their difference between two semiconductors under one contact was 0.42 eV off (root mean square), or 0.38 eV without two partly finished cases. Diamond, SiC, GaN and ZnO were then set aside, as their barriers had been 0.6 to 1.2 eV off in separate checks of changing the contact, and on the other eleven it was 0.30 eV off, against 0.58 eV for predicting none, with barriers that were 0.16 eV too low on average, and nearly 0.4 eV on ZnS, ZnTe and CdTe. The difference between two contacts on one III–V crystal was worse than predicting none, and so was that between two nitrides or other such compounds on Si or Ge. On Ge, counting a later comparison, six of the seven contacts that were calculated under 0.35 eV measure 0.49 to 0.60. The ordered alloys, InAs, GaSb, AlSb, AlP, BP, BAs, BeTe, CdSe, the polar faces of CdS, compound contacts on any of these but Si and Ge, hole barriers, interface energies and the effect of changing the face are unchecked.", "properties": {"electron barrier": {"bar": "missed, with an error in a change of 0.42 eV, against a bar of 0.40 and 1.50 for predicting no change, once two partly finished cases are counted", "least_change_taken_as_resolved": "0.45 eV"}}, "failed": {"a barrier's change between two contacts on one III–V crystal": "an error in a change of 0.22 eV, against a bar of 0.40 and 0.17 for predicting no change", "a barrier's change between two nitrides or other such compounds on Si or Ge": "an error in a change of 0.36 eV, against a bar of 0.40 and 0.26 for predicting no change"}}, "notes": ["with one cell, the barrier is that of the arrangement found, and another search could give a different one", "on this polar face the barrier is rough, as the potential's slope in the semiconductor's middle is followed in a straight line to the face", "every interface is clean and at 0 K; the search lets the outer 3 to 4 Å of each crystal mix, which for a reactive metal can take up most or all of the contact, as that may be only 11 Å thick", "the search is short and can miss the lowest arrangement, and the barriers have no image lowering or band bending", "the k-mesh is shifted to leave out the zone's centre, so states at a band's very edge aren't sampled; a negative barrier means that the Fermi level lies in the band, and its size is rough", "VASP supplied the band edges' small steps from the k-mesh to the true extrema, and the spin–orbit shift", "the search could add or remove outer atoms, so the element that meets the contact needn't be the one that usually ends this face"], "caution": "Some of these results are doubtful; see the notes after them.", "electron_barrier_eV": -1.0, "hole_barrier_eV": 2.42, "hse06_band_gap_eV": 1.41, "interface_energy_J_per_m2": 1.94, "interface_energy_with_no_reservoir_J_per_m2": 2.85, "values_are": "means over the cells", "cells_without_a_result": 0, "barrier_standard_error_eV": 0.14, "barrier_standard_error_is": "from the 0.14 eV by which such a contact's cells usually scatter", "chemical_potentials_against_the_elements_eV": {"Cd": -0.76, "Se": -0.76, "W": -0.23, "C": -0.23}, "cells": [{"contact_face": "(0001)", "contact_strains_percent": [-0.5, -0.5], "area_angstrom2": 65.4, "formula": "C36Cd26Se33W45", "electron_barrier_eV": -1.0, "hole_barrier_eV": 2.42, "interface_energy_J_per_m2": 1.94, "rough_electron_barrier_at_the_opposite_face_eV": 0.97, "depth_of_the_deepest_atom_whose_bonding_differs_from_the_bulks_angstrom": 3.5, "k_mesh": [4, 4, 1], "largest_force_eV_per_angstrom": 0.063, "relaxation_settled": true, "thickest_mixed_layer_angstrom": 0.0, "contact_atoms": 81, "contact_atoms_over_3.6_angstrom_from_the_semiconductors": 57, "structure_from_the_learned_potential": {"lattice_angstrom": [[8.692, 0.0, 0.0], [-4.346, 7.528, 0.0], [-2.418, -0.394, 39.618]], "species": ["W", "W", "W", "W", "W", "W", "W", "W", "W", "C", "C", "C", "C", "C", "C", "C", "C", "C", "W", "W", "W", "W", "W", "W", "W", "W", "W", "Se", "Se", "Se", "Se", "Cd", "Cd", "Se", "Se", "Se", "Se", "Cd", "Cd", "Cd", "Cd", "Se", "Se", "Se", "Se", "Cd", "Cd", "Cd", "Cd", "Se", "Se", "Se", "Se", "Cd", "Cd", "Cd", "Cd", "Se", "Se", "Se", "Se", "Cd", "Cd", "Cd", "Cd", "Se", "Se", "Se", "Se", "Cd", "Cd", "Cd", "Cd", "Se", "Se", "Se", "Se", "Cd", "Cd", "Cd", "Cd", "Se", "Se", "Se", "Se", "Se", "W", "W", "W", "W", "W", "W", "W", "W", "W", "C", "C", "C", "C", "C", "C", "C", "C", "C", "W", "W", "W", "W", "W", "W", "W", "W", "W", "C", "C", "C", "C", "C", "C", "C", "C", "C", "W", "W", "W", "W", "W", "W", "W", "W", "W", "C", "C", "C", "C", "C", "C", "C", "C", "C"], "cartesian_positions_angstrom": [[0.99, 2.046, -17.198], [6.785, 2.042, -17.195], [-1.909, 7.055, -17.194], [0.996, 7.056, -17.192], [3.888, 2.05, -17.193], [-0.455, 4.552, -17.187], [3.892, 7.052, -17.179], [2.444, 4.552, -17.17], [5.334, 4.555, -17.169], [2.432, 1.212, -15.791], [-0.449, 6.219, -15.779], [5.339, 1.204, -15.776], [-0.459, 1.205, -15.768], [-1.906, 3.717, -15.759], [-3.353, 6.217, -15.749], [2.447, 6.214, -15.735], [0.992, 3.715, -15.737], [3.889, 3.723, -15.728], [0.978, 2.017, -14.406], [6.783, 2.011, -14.396], [-1.853, 7.103, -14.392], [3.871, 1.99, -14.395], [-0.48, 4.565, -14.379], [1.0, 7.093, -14.367], [3.854, 7.109, -14.316], [2.425, 4.558, -14.311], [5.386, 4.538, -14.3], [-3.273, 6.362, -12.462], [3.896, 3.562, -12.46], [0.887, 3.625, -12.459], [6.768, 0.439, -12.366], [3.89, 0.03, -11.831], [-1.932, 3.541, -11.813], [4.296, 0.015, -9.3], [-2.111, 3.76, -9.282], [-0.017, 0.076, -9.407], [2.186, 3.821, -9.346], [2.279, 6.278, -8.448], [4.275, 2.577, -8.442], [-2.304, 6.353, -8.434], [0.154, 2.482, -8.404], [2.173, 6.273, -5.757], [4.346, 2.509, -5.757], [-2.173, 6.273, -5.757], [0.0, 2.509, -5.757], [0.0, 0.0, -4.877], [6.519, 3.764, -4.877], [0.0, 7.528, -4.877], [2.173, 3.764, -4.877], [0.0, 0.0, -2.212], [6.519, 3.764, -2.212], [0.0, 7.528, -2.212], [2.173, 3.764, -2.212], [2.173, 6.273, -1.332], [4.346, 2.509, -1.332], [-2.173, 6.273, -1.332], [0.0, 2.509, -1.332], [2.173, 6.273, 1.332], [4.346, 2.509, 1.332], [-2.173, 6.273, 1.332], [0.0, 2.509, 1.332], [0.0, 0.0, 2.212], [6.519, 3.764, 2.212], [0.0, 7.528, 2.212], [2.173, 3.764, 2.212], [0.0, 0.0, 4.877], [6.519, 3.764, 4.877], [0.0, 7.528, 4.877], [2.173, 3.764, 4.877], [2.173, 6.273, 5.757], [4.346, 2.509, 5.757], [-2.173, 6.273, 5.757], [0.0, 2.509, 5.757], [2.182, 6.263, 8.48], [4.348, 2.506, 8.482], [-2.175, 6.262, 8.481], [0.0, 2.501, 8.414], [2.166, 3.752, 9.225], [4.35, 7.528, 9.228], [6.526, 3.753, 9.232], [4.348, -0.008, 9.255], [4.367, 4.991, 11.908], [0.022, 7.498, 11.928], [0.019, 0.675, 11.996], [1.584, 3.387, 11.996], [-1.545, 3.385, 11.997], [1.505, 1.625, 13.84], [0.02, 4.195, 13.841], [7.228, 1.624, 13.841], [4.367, 6.601, 13.872], [2.975, 4.187, 13.873], [5.759, 4.186, 13.873], [4.368, 1.611, 13.909], [1.442, 6.679, 13.91], [-1.398, 6.679, 13.91], [1.461, 3.312, 15.253], [0.022, 0.819, 15.254], [-1.417, 3.312, 15.254], [2.919, 0.81, 15.272], [5.818, 0.81, 15.274], [0.023, 5.824, 15.274], [2.907, 5.834, 15.295], [-2.862, 5.834, 15.295], [4.369, 3.302, 15.295], [1.464, 1.65, 16.69], [7.272, 1.649, 16.69], [0.022, 4.147, 16.691], [4.368, 6.668, 16.706], [2.916, 4.152, 16.706], [5.821, 4.152, 16.706], [1.472, 6.663, 16.717], [-1.428, 6.663, 16.717], [4.368, 1.647, 16.718], [2.918, 0.811, 18.135], [1.469, 3.318, 18.131], [0.023, 0.814, 18.13], [0.024, 5.825, 18.136], [-1.422, 3.317, 18.131], [5.821, 0.811, 18.135], [-2.874, 5.828, 18.137], [4.369, 3.319, 18.137], [2.92, 5.828, 18.137], [1.471, 1.649, 19.565], [0.024, 4.155, 19.569], [7.267, 1.648, 19.564], [-1.426, 6.664, 19.569], [5.819, 4.155, 19.567], [4.369, 1.648, 19.568], [4.368, 6.665, 19.566], [2.919, 4.156, 19.57], [1.472, 6.663, 19.57], [2.919, 0.811, 20.995], [1.471, 3.324, 21.005], [0.022, 0.813, 20.994], [0.026, 5.826, 21.006], [-1.424, 3.321, 21.001], [5.819, 0.809, 20.997], [-2.873, 5.827, 20.995], [4.368, 3.322, 21.0], [2.919, 5.827, 21.001]]}, "structure_relaxed_in_r2scan": {"lattice_angstrom": [[8.692, 0.0, 0.0], [-4.346, 7.528, 0.0], [-2.425, -0.394, 39.575]], "species": ["W", "W", "W", "W", "W", "W", "W", "W", "W", "C", "C", "C", "C", "C", "C", "C", "C", "C", "W", "W", "W", "W", "W", "W", "W", "W", "W", "Se", "Se", "Se", "Se", "Cd", "Cd", "Se", "Se", "Se", "Se", "Cd", "Cd", "Cd", "Cd", "Se", "Se", "Se", "Se", "Cd", "Cd", "Cd", "Cd", "Se", "Se", "Se", "Se", "Cd", "Cd", "Cd", "Cd", "Se", "Se", "Se", "Se", "Cd", "Cd", "Cd", "Cd", "Se", "Se", "Se", "Se", "Cd", "Cd", "Cd", "Cd", "Se", "Se", "Se", "Se", "Cd", "Cd", "Cd", "Cd", "Se", "Se", "Se", "Se", "Se", "W", "W", "W", "W", "W", "W", "W", "W", "W", "C", "C", "C", "C", "C", "C", "C", "C", "C", "W", "W", "W", "W", "W", "W", "W", "W", "W", "C", "C", "C", "C", "C", "C", "C", "C", "C", "W", "W", "W", "W", "W", "W", "W", "W", "W", "C", "C", "C", "C", "C", "C", "C", "C", "C"], "cartesian_positions_angstrom": [[0.991, 2.044, -17.192], [6.789, 2.044, -17.203], [-1.902, 7.063, -17.205], [0.997, 7.056, -17.202], [3.891, 2.044, -17.198], [-0.455, 4.554, -17.196], [3.894, 7.056, -17.184], [2.444, 4.553, -17.166], [5.338, 4.552, -17.178], [2.429, 1.226, -15.781], [-0.448, 6.22, -15.78], [5.351, 1.205, -15.765], [-0.461, 1.206, -15.752], [-1.898, 3.711, -15.767], [-3.347, 6.22, -15.736], [2.45, 6.225, -15.722], [0.992, 3.714, -15.708], [3.884, 3.716, -15.716], [0.976, 2.033, -14.384], [6.791, 2.026, -14.415], [-1.843, 7.113, -14.416], [3.872, 1.987, -14.402], [-0.494, 4.567, -14.392], [0.978, 7.1, -14.4], [3.888, 7.09, -14.361], [2.435, 4.552, -14.297], [5.387, 4.519, -14.32], [-3.208, 6.353, -12.476], [3.942, 3.516, -12.434], [0.871, 3.716, -12.442], [6.774, 0.383, -12.375], [3.889, 0.09, -11.878], [-1.92, 3.456, -11.808], [4.279, 0.021, -9.322], [-2.117, 3.746, -9.259], [-0.024, 0.062, -9.397], [2.18, 3.829, -9.333], [2.246, 6.296, -8.461], [4.269, 2.577, -8.446], [-2.308, 6.339, -8.443], [0.142, 2.478, -8.416], [2.173, 6.273, -5.757], [4.346, 2.509, -5.757], [-2.173, 6.273, -5.757], [0.0, 2.509, -5.757], [0.0, 0.0, -4.877], [6.519, 3.764, -4.877], [0.0, 7.528, -4.877], [2.173, 3.764, -4.877], [0.0, 0.0, -2.212], [6.519, 3.764, -2.212], [0.0, 7.528, -2.212], [2.173, 3.764, -2.212], [2.173, 6.273, -1.332], [4.346, 2.509, -1.332], [-2.173, 6.273, -1.332], [0.0, 2.509, -1.332], [2.173, 6.273, 1.332], [4.346, 2.509, 1.332], [-2.173, 6.273, 1.332], [0.0, 2.509, 1.332], [0.0, 0.0, 2.212], [6.519, 3.764, 2.212], [0.0, 7.528, 2.212], [2.173, 3.764, 2.212], [0.0, 0.0, 4.877], [6.519, 3.764, 4.877], [0.0, 7.528, 4.877], [2.173, 3.764, 4.877], [2.173, 6.273, 5.757], [4.346, 2.509, 5.757], [-2.173, 6.273, 5.757], [0.0, 2.509, 5.757], [2.205, 6.252, 8.454], [4.36, 2.519, 8.454], [-2.176, 6.252, 8.453], [0.011, 2.501, 8.425], [2.189, 3.751, 9.294], [4.363, 7.517, 9.29], [6.534, 3.753, 9.292], [4.365, -0.013, 9.223], [4.342, 5.013, 11.905], [-0.0, 7.515, 11.852], [0.034, 0.649, 11.995], [1.617, 3.394, 11.997], [-1.578, 3.405, 12.008], [1.524, 1.615, 13.849], [0.026, 4.23, 13.852], [7.206, 1.606, 13.851], [4.363, 6.613, 13.895], [2.969, 4.184, 13.896], [5.761, 4.182, 13.915], [4.366, 1.61, 13.92], [1.429, 6.689, 13.912], [-1.397, 6.684, 13.919], [1.453, 3.31, 15.232], [0.021, 0.831, 15.231], [-1.41, 3.31, 15.226], [2.924, 0.806, 15.282], [5.803, 0.802, 15.28], [0.021, 5.843, 15.28], [2.904, 5.837, 15.281], [-2.864, 5.84, 15.284], [4.364, 3.3, 15.289], [1.466, 1.649, 16.686], [7.262, 1.647, 16.685], [0.019, 4.157, 16.686], [4.364, 6.668, 16.707], [2.914, 4.156, 16.709], [5.816, 4.156, 16.708], [1.47, 6.664, 16.714], [-1.434, 6.665, 16.717], [4.363, 1.651, 16.717], [2.912, 0.813, 18.125], [1.462, 3.32, 18.113], [0.018, 0.817, 18.111], [0.019, 5.826, 18.126], [-1.425, 3.319, 18.113], [5.815, 0.812, 18.124], [-2.883, 5.83, 18.125], [4.362, 3.325, 18.128], [2.915, 5.829, 18.126], [1.464, 1.652, 19.539], [0.018, 4.154, 19.546], [7.264, 1.65, 19.539], [-1.429, 6.665, 19.544], [5.814, 4.157, 19.543], [4.365, 1.648, 19.544], [4.362, 6.668, 19.541], [2.913, 4.158, 19.547], [1.467, 6.665, 19.55], [2.915, 0.811, 20.965], [1.464, 3.326, 20.98], [0.018, 0.817, 20.962], [0.023, 5.824, 20.976], [-1.426, 3.321, 20.98], [5.816, 0.811, 20.97], [-2.881, 5.828, 20.964], [4.364, 3.327, 20.97], [2.916, 5.826, 20.975]]}}], "notes_on_the_results": {"notes": ["in cell 1 the two interfaces together are rich in the semiconductor's anions, as the search could choose among a face's endings and add atoms; a real contact with fewer to draw on could have another barrier", "at electron barriers under 0.16 eV the Fermi level is inside r²SCAN's own conduction band, whose electrons may hold the barrier up", "the search could add or remove atoms at the chemical potentials given, as if from a reservoir, and the interface energy includes what that gained; had the two crystals been their only source, with pure elements left over, the same cells would give 2.85 J/m², or less if those elements reacted in turn", "the calculated gap is 0.2 to 0.4 eV narrower than the measured one"]}, "run_times": ["structure search with the learned potential PET-MAD, 3 runs (108 to 140 atoms): 658 to 874 s each on 16 vCPUs (AMD EPYC, Intel Xeon).", "r²SCAN relaxation in our DFT code (140 atoms): 220 s on 16 vCPUs (AMD EPYC).", "r²SCAN single point in our DFT code (140 atoms): 790 s on 16 vCPUs (AMD EPYC)."]}